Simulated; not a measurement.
{"step": "SiH3I* → SiH3* + I*", "face": "CoSi₂(111)", "about": "Part of a network of reactions for the thermal atomic layer deposition of CoSi2 on itself. The slab was cut from the crystal at rev-vdW-DF2's lattice (a = 5.349 Å), and is 10.7 Å thick, with its lowest 50% of atoms held and Si outermost. In rev-vdW-DF2 it had the lowest surface energy of 18 endings of 9 low-index faces that aren't polar, each in its smallest cell, at chemical potentials midway between those of the film's equilibria with its two neighbouring solids. In rev-vdW-DF2's tests of this slab with Cl, CO and an adatom, a finer k-mesh than the energies' moved an energy of adsorption by up to 0.02 eV (1.6%), a wider cell (where the site was the same) by 0.01 eV (1.2%), and more held layers by 0.09 eV (7.5%), where the percentages are of those energies' mean size.", "method": "Plane-wave PAW DFT in our DFT code. rev-vdW-DF2 made the structures and vibrations, from starts that learned potentials proposed, and r²SCAN+rVV10, optB88-vdW and RPBE are single points on those structures. optB88-vdW is close kin to rev-vdW-DF2, so their agreement shows little, and RPBE has no dispersion, so it binds large fragments too weakly. A star marks what is adsorbed. Each fragment is alone in its cell on a clean face, where a film that grows is crowded and rough. Energies are electronic, with no zero-point energy unless they say so. The slab is Co36Si72, with its lowest 54 atoms held, in a cell of 1.12 nm² by 30 Å, with a dipole correction. Its k-mesh is 2×2 shifted for structures and 3×3 shifted for energies, which are extrapolated from a Gaussian smearing of 0.2 eV. Each energy had a search for lower electronic states. rev-vdW-DF2's also tested for a magnet, and the other methods have spin only where it found one. Wavenumbers are with the slab held still, so by the reduced mass the stretch of a bond to one of its atoms is too low, by up to about half where that atom is much the lighter. Reactants and products are each at their lowest found, and apart, from runs that aren't among those timed here. For a metal complex that any cycle doses, a whole silane, H2, O2, O3 and N2O, that is only among the forms in which it lands from the gas. Free molecules and solids were relaxed in rev-vdW-DF2 too, in cells and meshes of their own, and each method has one cutoff for them and the slab. Atoms count as bonded within 1.22 times the sum of their covalent radii plus 0.1 Å, and hollows of different stacking aren't told apart.", "search": "The learned potential PET-MAD began 18 scans and 40 guesses with the bonds half made, and refined the lowest, which it also tried at 24 other places. Another learned potential climbed from 32 copies of the lowest tops. DFT tried 2 of the lowest paths, and a lower one may exist. Moves between sites and conformers are taken to be faster than the step. One calculator jumped between all these structures, which is the likely cause of any warning on its trajectory's energy.", "known_errors": ["Against 15 barriers of small molecules on Ru, Rh, Ir and NiAl, derived from measurements (three are those of functionals that match molecular beams, one of them RPBE), the mean absolute error was 0.41 eV (46% of the mean size) in rev-vdW-DF2, 0.50 (55%) in r²SCAN+rVV10, 0.35 (39%) in optB88-vdW and 0.16 (18%) in RPBE. On average rev-vdW-DF2 put the 7 from the gas 0.56 eV (77%) too low, the 5 splittings on the surface 0.29 eV (31%) too low and the 3 recombinations 0.28 eV (22%) too high. In rev-vdW-DF2, 29 differences between them of over 0.2 eV (0.87 on average) were 58% off, and 86% had the right sign. So rev-vdW-DF2 missed our pass mark (0.2 eV and 25%, with differences under 50% off and 85% right in sign). RPBE met it. Trends between faces are barely tested. No measured case had a halogen, a precursor or a large ligand, or was on Mo or a silicide.", "A random 162 steps were searched again on PET-MAD alone, about three times as hard and from another seed. In rev-vdW-DF2 its top was over 0.1 eV lower (about 14% of a typical barrier) in 24, and that much higher in 11. Only 10 of the lower ones were converged saddles that lead to the products, and those were at most 0.5 eV lower.", "As a test of the program alone, VASP made r²SCAN+rVV10 single points on the same structures for 1099 steps of smaller fragments without spin. Its barriers differed from our DFT code's by a mean 0.004 eV (0.6% of their mean size), and by at most 0.03."], "outcome": "The top is a saddle that was converged on DFT's forces, with a negative curvature along its mode. DFT relaxations from its two sides gave the structures before and after it. Those could stop at 0.05 eV/Å, so either may be a shelf and no true minimum.", "top_above_the_reactants_eV": {"rev-vdW-DF2": 0.51, "r²SCAN+rVV10": 0.53, "optB88-vdW": 0.58, "RPBE": 0.74, "range": "0.23 eV, 39% of their mean size (0.07 eV without RPBE)"}, "top_above_the_free_molecule_eV": {"rev-vdW-DF2": 0.12, "r²SCAN+rVV10": 0.13, "optB88-vdW": 0.12, "RPBE": 0.9, "range": "0.78 eV, 246% of their mean size (0.01 eV without RPBE)", "signs": "agree"}, "reaction_energy_eV": {"rev-vdW-DF2": -1.23, "r²SCAN+rVV10": -1.48, "optB88-vdW": -1.07, "RPBE": -0.94, "range": "0.54 eV, 46% of their mean size (0.41 eV without RPBE)", "signs": "agree"}, "rates": {"about": "By transition-state theory, at kT/h over the highest in free energy of the top and the two sides, with no tunnelling, diffusion or count of equivalent paths. Where two fragments meet, a constant is per site, and is to be multiplied by both coverages. The adsorbate's atoms vibrate harmonically on a rigid slab, with imaginary modes and those under 50 cm⁻¹ raised to that, which understates the entropy of what is loosely bound.", "°C": [200, 300, 400], "forward": {"rev-vdW-DF2_zero_point_change_to_the_top_eV": -0.03, "rev-vdW-DF2_prefactor_over_the_top_at_300_°C_per_s": "6.3e+11", "log10_rate_constant_per_s": {"rev-vdW-DF2": [6.7, 7.6, 8.2], "r²SCAN+rVV10": [6.5, 7.4, 8.1], "optB88-vdW": [5.9, 6.9, 7.7], "RPBE": [4.2, 5.6, 6.5], "range": [2.5, 2.0, 1.7], "range_without_RPBE": [0.8, 0.7, 0.5]}}, "backward": {"rev-vdW-DF2_zero_point_change_to_the_top_eV": -0.01, "rev-vdW-DF2_prefactor_over_the_top_at_300_°C_per_s": "3.6e+12", "log10_rate_constant_per_s": {"rev-vdW-DF2": [-5.9, -2.7, -0.4], "r²SCAN+rVV10": [-8.7, -5.0, -2.4], "optB88-vdW": [-4.9, -1.8, 0.3], "RPBE": [-5.2, -2.1, 0.1], "range": [3.8, 3.2, 2.7], "range_without_RPBE": [3.8, 3.2, 2.7]}}, "from_the_gas": {"about": "Of an ideal gas that is trapped at every collision, and then either leaves or takes this step, on 15 sites a nm².", "collisions_per_site_and_s_at_10_Pa": [6400.0, 5800.0, 5400.0], "log10_chance_per_collision": {"rev-vdW-DF2": [-5.2, -4.9, -4.6], "r²SCAN+rVV10": [-5.4, -5.0, -4.7], "optB88-vdW": [-5.3, -4.9, -4.6], "RPBE": [-13.5, -11.7, -10.4], "range": [8.3, 6.8, 5.8], "range_without_RPBE": [0.2, 0.1, 0.1]}}}, "in_rev-vdW-DF2": {"apart": {"SiH3I*": "no bond to the slab", "I*": "I to 1 Co and 1 Si", "SiH3*": "Si to 1 Co and 3 Si"}, "along_the_path": {"before": {"eV_against_the_top_on_the_structures_mesh": -0.51, "parting_Si1–I5_Å": 2.48, "bonded": "no bond to the slab"}, "top": {"eV_against_the_top_on_the_structures_mesh": 0.0, "parting_Si1–I5_Å": 2.73, "bonded": "Si to 1 Si; I to 1 Si"}, "after": {"eV_against_the_top_on_the_structures_mesh": -1.31, "parting_Si1–I5_Å": 5.21, "bonded": "Si to 1 Si; I to 1 Co and 1 Si"}}, "at_the_top": {"bonds_to_the_slab_Å": {"Si1–Si(s)": [2.74], "I5–Si(s)": [2.83]}, "own_bonds_Å": {"Si1–H2": 1.5, "Si1–H3": 1.5, "Si1–H4": 1.49, "Si1–I5": 2.73}, "bader_charge_e": -0.05, "bader_charges_e": {"Si1": 2.19, "H2": -0.64, "H3": -0.61, "H4": -0.62, "I5": -0.36}, "work_function_eV": {"clean": 5.15, "with_it": 5.0}, "largest_move_of_a_slab_atom_Å": 0.08, "wavenumbers_cm-1": "174i 25 44 73 91 155 387 494 622 721 742 985 1942 2133 2153", "structure_Å": "Si1 0.00 0.00 2.39; H2 0.88 -0.29 3.57; H3 0.71 1.03 1.56; H4 -1.17 -0.92 2.45; I5 -1.71 2.07 2.85; Si(s) 0.57 -1.26 0.03; Si(s) -1.41 2.04 0.04"}}, "notes": ["SiH3I* is taken as it lands from the gas, with no full bond from its Si to the slab. A form with one may be much lower, and may be the one in which it lands on another face.", "In RPBE the reactant lies above the free molecule at this structure, so that method's rates here mean little."], "run_times": ["a search for a fragment's poses with the learned potential PET-MAD (113 atoms): 358 s on 16 vCPUs (AMD EPYC).", "a search for a step's saddles with the learned potential PET-MAD (113 atoms): 2,240 s on 16 vCPUs (AMD EPYC).", "rev-vdW-DF2 search for a saddle and its ends in our DFT code, with the learned potential PET-MAD choosing the steps (113 atoms): 895 s on 16 vCPUs (AMD EPYC).", "rev-vdW-DF2 relaxation of a slab in our DFT code (108 atoms): 32 s on 16 vCPUs (AMD EPYC).", "rev-vdW-DF2 single point on a slab in our DFT code, with a search for lower electronic states, 3 runs (108 to 113 atoms): 27 to 609 s each on 16 vCPUs (AMD EPYC).", "r²SCAN+rVV10 single point on a slab in our DFT code, with a search for lower electronic states, 2 runs (108 to 113 atoms): 159 to 273 s each on 16 vCPUs (AMD EPYC).", "optB88-vdW single point on a slab in our DFT code, with a search for lower electronic states, 2 runs (108 to 113 atoms): 43 to 130 s each on 16 vCPUs (AMD EPYC).", "RPBE single point on a slab in our DFT code, with a search for lower electronic states, 2 runs (108 to 113 atoms): 38 to 66 s each on 16 vCPUs (AMD EPYC).", "searches for saddles and their ends with a learned potential, and not DFT (113 atoms): 17 s on one shared H100.", "rev-vdW-DF2 force constants of an adsorbate by finite differences in our DFT code (113 atoms): 734 s on 16 vCPUs (AMD EPYC)."]}